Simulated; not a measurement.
{"formula": "CsInNpF6", "space_group": "P312", "property": "orbital make-up of the electronic states", "method": {"name": "r²SCAN+U (U = 1 eV on Np), with Löwdin's projections of the states", "program": "dft", "known_error": "We haven't tested it with a U on an f shell, and without a U another choice of orbitals often changes a share by 10 to 60% of itself, and typically moves a centre by 0.1 eV, or by 0.3 for an early metal's d and 0.7 for a metal's p."}, "notes": ["The DFT code projects the states on free atoms' orbitals, made orthogonal by Löwdin's method, and our own script averages over energy, so counts and shares are approximate.", "A shell's centre is the mean energy of the middle 80% of its filled states, over all its element's atoms, and its marks are the means around their 10% and 90% points. Its count includes its share of the bonds, so a formally empty shell has one too.", "What a shell has below the lowest energy that is counted, as in the 2s bands of N, O and F, is left out, so its count can be short.", "Energies are from the valence-band top, and states are counted down to −12 eV, or −17 for Cs 5p and In 5s. A shell may have gaps between its marks, so its centre is a mean and needn't be a level. Weight in a distant band can pull a mark far out, and the centre too.", "The U lowers the filled states of the shell that it acts on and raises the empty ones, so these figures depend on its size.", "In reality the 5f states of Np are much changed by spin–orbit coupling and by correlation, which are left out, so their figures are only a rough guide.", "The shares of the highest filled and the lowest empty state are means over any states that are degenerate with them. Those within 0.3 eV can differ, since a flatter band nearby can outweigh that state.", "The rest of the states lies in shells that aren't named, such as most elements' outer s, or in no orbital, as between the atoms. Most metals' empty p shells aren't projected on, so their neighbours' counts and shares take in part of that weight.", "The empty d shell of Cs isn't projected on, so the other atoms' shares take in part of that weight.", "The d shell of Np is wide enough to take in part of the neighbours' states, so its weight in the filled states can be too high.", "These states are calculated without spin–orbit coupling, which would split Cs 5p and In 5p.", "The remaining notes are on the crystal's structure and ground state.", "The ground state's moments on neptunium are the spins alone, without the orbital moments that spin–orbit coupling brings. The real moments on neptunium, and their order, may be quite different, or they may vanish.", "With spin–orbit coupling a gap in r²SCAN+U is usually too narrow, so it needn't be nearer the real one than the gap without.", "r²SCAN+U can choose the wrong magnetic order, or give one to a crystal that really has none."], "caution": "The crystal's structure or ground state is in some doubt; see the notes after the results.", "structure": {"cell": {"a": 6.795, "c": 5.629}, "sites": [["Cs", "1a", 0, 0, 0], ["In", "1d", "1/3", "2/3", 0.5], ["Np", "1f", "2/3", "1/3", 0.5], ["F", "6l", 0.4023, 0.0593, 0.7094]], "relaxed_in": "r²SCAN+U (U = 1 eV on Np)", "starting_structure": "a calculated one from the Alexandria database"}, "values": {"filled_shells": {"Cs 5p": {"electrons_per_atom": 6.0, "centre_eV": -6.81, "lower_mark_eV": -6.9, "upper_mark_eV": -5.8}, "In 5s": {"electrons_per_atom": 1.9, "centre_eV": -1.22, "lower_mark_eV": -5.0, "upper_mark_eV": -0.3}, "In 5p": {"electrons_per_atom": 0.3, "centre_eV": -4.16, "lower_mark_eV": -5.2, "upper_mark_eV": -3.3}, "Np 6d": {"electrons_per_atom": 1.2, "centre_eV": -4.57, "lower_mark_eV": -5.0, "upper_mark_eV": -4.0}, "Np 5f": {"electrons_per_atom": 3.6, "centre_eV": -0.97, "lower_mark_eV": -3.9, "upper_mark_eV": -0.1}, "F 2p": {"electrons_per_atom": 5.5, "centre_eV": -3.81, "lower_mark_eV": -4.8, "upper_mark_eV": -3.1}}, "shares_within_0.3_eV_of_the_valence_band_top_percent": {"Np 5f": 79, "F 2p": 14, "In 5s": 6, "the rest": 1}, "shares_within_0.3_eV_of_the_conduction_band_bottom_percent": {"Np 5f": 93, "F 2p": 6, "the rest": 1}, "shares_of_the_highest_filled_state_percent": {"Np 5f": 57, "F 2p": 22, "In 5s": 19, "the rest": 3}, "shares_of_the_lowest_empty_state_percent": {"Np 5f": 99, "F 2p": 1}, "other_spins_edge_below_the_valence_band_top_eV": 0.34, "other_spins_edge_above_the_conduction_band_bottom_eV": 0.24, "top_and_bottom_have_opposite_spins": false}, "ground_state": {"method": "r²SCAN+U", "program": "dft", "energy_above_hull_meV_per_atom": 182, "magnetic_order": "ferromagnetic", "kind_of_order_is_decided_in_this_method": false}, "notes_on_the_results": {"notes": ["The highest energy at which Cs 5p holds most of the states is −6.75 eV, and the next band begins 1.60 eV above that.", "The remaining notes are on the crystal's structure and ground state.", "The magnetic order is undecided, since the lowest states are too close to rank with confidence.", "The gap depends on the order: in r²SCAN+U and on the same k-points, another state, with opposed spins and no net moment, has a gap that is 0.06 eV wider.", "The electrons with a U may settle in several states, and this is the lowest that a search found in this cell."]}, "run_times": {"this_property": ["r²SCAN+U single point with density of states (9 atoms, 5×5×5 k-mesh, 10×10×10 k-mesh for the density of states, spin-polarised): 56 s on 16 vCPUs (Intel Xeon)."]}}